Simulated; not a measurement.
{"formula": "FeO(OH)", "space_group": "Cmc2_1", "property": "refractive index and optical absorption", "method": {"name": "r²SCAN+U+rVV10 by independent particles, moved to HSE06's gap, without excitons, local fields, phonons or spin–orbit coupling", "program": "dft", "known_error": "We have no test on magnets, and in our tests on 54 other crystals with direct gaps over 1.2 eV, it missed the refractive index measured below the gap by 3% on average."}, "notes": ["In a magnet one shift for all transitions is crude, and those within an ion's own shell, which colour many such crystals, are missing. Its magnetic order, with its orbitals, has less symmetry than the given structure, and so adds to any difference between polarisations. Domains, or warmth, would average that part out. Local fields would lower the index and the absorption most for light polarised perpendicular to its layers. In our tests on four layered semiconductors, that index less the one within the layers was 0.2 to 0.6 too high, so a large birefringence may be half the real one, and a small one many times too small or of the wrong sign.", "The onsets share the error of HSE06's gap. In our tests on 44 magnetic insulators of 3d metals, HSE06 missed the measured gap, mostly an edge of absorption, by 0.7 eV on average, and was usually too wide.", "The remaining notes are on the crystal's structure and ground state.", "A real form can lie above another if it is made at high pressure or temperature. DFT can also misrank two forms, as r²SCAN puts rutile above anatase, and hcp Co above bcc.", "In our tests on oxides, the gap in r²SCAN with a U missed measured ones by 0.5 eV on average, and was about as often too wide as too narrow.", "r²SCAN+U+rVV10 can choose the wrong magnetic order, or give one to a crystal that really has none."], "caution": "Some of these results are doubtful; see the notes after them.", "structure": {"cell": {"a": 3.063, "b": 12.39, "c": 3.882}, "sites": [["Fe", "4a", 0, 0.1765, 0], ["O", "4a", 0, 0.2093, 0.4994], ["O", "4a", 0, 0.429, 0.5034], ["H", "4a", 0, 0.4821, 0.3098]], "relaxed_in": "r²SCAN+U+rVV10 (U = 2.5 eV on Fe)", "starting_structure": "a measured one from the Crystallography Open Database"}, "values": {"refractive_index_at_long_wavelengths": 2.05, "electronic_permittivity": 4.19, "refractive_index_at_589_nm": 2.14, "refractive_index_at_589_nm_by_polarisation": {"along a": 2.07, "along b": 1.99, "along c": 2.33}, "birefringence_at_long_wavelengths": 0.261, "birefringence_at_589_nm": 0.334, "abbe_number": 15, "onset_of_direct_absorption_at_1_per_μm_eV": 3.49, "onset_above_band_gap_eV": 0.23, "onset_of_direct_absorption_at_10_per_μm_eV": 3.82, "direct_absorption_at_589_nm_per_μm": 0, "efficiency_of_an_ideal_solar_cell_0.5_μm_thick_by_direct_absorption_percent": 1.4}, "measured": ["Measured: refractive index 2.51 (lepidocrocite, γ, at 589 nm, greatest principal value).", "Measured: refractive index 1.94 (lepidocrocite, γ, at 589 nm, least principal value).", "Measured: refractive index 2.2 (lepidocrocite, γ, at 589 nm, middle principal value).", "Measured on FeO(OH) (goethite, Pnma): size of the birefringence 0.14 (at 589 nm).", "Measured on FeO(OH) (goethite, Pnma): size of the birefringence 0.14 (at 589 nm, gamma minus alpha)."], "ground_state": {"method": "r²SCAN+U+rVV10", "program": "dft", "energy_above_hull_meV_per_atom": 31, "magnetic_order": "antiferromagnetic"}, "notes_on_the_results": {"notes": ["Every transition is moved up by 0.96 eV, which makes the least direct gap 3.32 eV, as in HSE06. The band gap in HSE06 is 3.26 eV, and without phonons nothing is absorbed between the two.", "The transition across r²SCAN+U+rVV10's least direct gap is weak: its Kane energy 2|p|²/m is 0.05 eV, as a mean over polarisations (0.14 along a, 0.00 along b and 0.00 along c). That is summed over the 2 transitions within about 0.03 eV of the lowest. The first transition at that point whose mean Kane energy is 1 eV or more lies 1.74 eV higher.", "Some polarisation reaches 1 per μm at 3.35 eV, and at 3.78 eV all of them do, a spread of 0.43 eV. By axis, it is first reached at 3.35 eV along a, 3.78 eV along b and 3.53 eV along c. In between, the strongest absorption falls back to 1.9 per μm, at 3.62 eV.", "Up to 10 eV, the mean ε₂, smoothed by 0.1 eV, has peaks of 5.1 at 5.4 eV and 5.1 at 6.1 eV.", "The order of its spins splits polarisations that the given structure makes alike, so the spread of the onsets is unsure, and the birefringence may owe something to that order.", "The remaining notes are on the crystal's structure and ground state.", "An atom of Fe has a shortest bond of 1.98 Å, against 1.81 in the starting structure. So it may have ended in a higher spin state than the real crystal's, and then the structure, moments and gap aren't the real one's.", "The crystal lies 31 meV per atom above another structure of this formula, a measured one (COD 2211652) in space group Pnma."]}, "run_times": {"this_property": ["HSE06 single point with band energies (16 atoms, 60 k-points, bands at 5 k-points, spin-polarised): 27 s on 16 vCPUs (AMD EPYC).", "r²SCAN+U+rVV10 single point with independent-particle optics (16 atoms, 270 k-points, 116 bands, k·p interpolation between the k-points, spin-polarised): 62 s on 16 vCPUs (AMD EPYC).", "r²SCAN+U+rVV10 single point with independent-particle optics (16 atoms, 270 k-points, 1 k-point for the optics, 42 empty bands, spin-polarised): 37 s on 16 vCPUs (AMD EPYC).", "Together these used 34 vCPU-minutes."]}}